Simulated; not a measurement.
{"formula": "CsMnBi", "space_group": "P4/nmm", "property": "altermagnetism and spin splitting", "method": {"name": "r²SCAN+rVV10", "program": "dft", "known_error": "Its classing of a given order agreed with a second analysis for all 137 antiferromagnets in our tests, so it is as sure as the calculated order and structure."}, "notes": ["In the calculated order, spins are opposed in all of the Mn–Mn pairs at 3.42 Å and in none at 4.84 Å. The real crystal's pattern can be another.", "The values leave out spin–orbit coupling.", "The remaining notes are on the crystal's structure and ground state.", "The ground state's two gaps alone don't show whether spin–orbit coupling has inverted the bands.", "Without spin–orbit coupling, the gap in r²SCAN+rVV10 of a compound of Pb, Bi or Po can be far wider than the real one, as it is in PbTe and Bi₂Te₃.", "With spin–orbit coupling a gap in r²SCAN+rVV10 is usually too narrow, unless the bands are inverted, so it needn't be nearer the real one than the gap without.", "r²SCAN+rVV10 can choose the wrong magnetic order, or give one to a crystal that really has none."], "values": {"is_altermagnet": false, "largest_spin_moment_within_a_sphere_μB": 4.38}, "measured": ["Measured: ordered moment 4.33 μB (powder, for Mn, 8.5 K, neutron diffraction).", "Measured: ordered moment 4.33 μB (for Mn, at 8.5 K, by neutron diffraction, on a powder)."], "structure": {"origin_choice": 2, "cell": {"a": 4.841, "c": 9}, "sites": [["Cs", "2c", 0.25, 0.25, 0.3549], ["Mn", "2a", 0.75, 0.25, 0], ["Bi", "2c", 0.25, 0.25, 0.825]], "relaxed_in": "r²SCAN+rVV10", "starting_structure": "a calculated one from the Materials Project"}, "ground_state": {"method": "r²SCAN+rVV10", "program": "dft", "energy_above_hull_meV_per_atom": 0, "magnetic_order": "antiferromagnetic"}, "notes_on_the_results": {"notes": ["It isn't an altermagnet, since a translation takes one spin's atoms to the other's, which makes the two spins' bands the same at every k-point. None of the orders that were searched is one."]}}